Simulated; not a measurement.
{"formula": "AgZnPO4", "space_group": "I-4", "property": "effective masses", "method": {"name": "r²SCAN without spin–orbit coupling or phonons, as the bare bands' conductivity masses, averaged over each edge's carriers at 300 K", "program": "The DFT code and BoltzTraP2 26.3.1", "known_error": "We have no test on bands as narrow as its holes', whose masses depend strongly on the functional, and whose real carriers often hop as small polarons, while in our tests the electrons' masses of 12 semiconductors were 8% off HSE06's."}, "notes": ["A carrier's mass is the harmonic mean over directions.", "The distance to the next band is the least at one k-point, among the states within 0.1 eV of the edge.", "Coordinates of k are in the reciprocal axes of the conventional cell.", "The remaining notes are on the crystal's structure and ground state.", "r²SCAN puts Cu's and Ag's filled d levels too high, so such a compound's gap is typically 0.8 to 1.5 eV too narrow, and can close."], "structure": {"cell": {"a": 5.139, "c": 7.519}, "sites": [["Ag", "2a", 0, 0, 0], ["Zn", "2b", 0, 0, 0.5], ["P", "2c", 0, 0.5, 0.25], ["O", "8g", 0.1371, 0.2923, 0.3649]], "relaxed_in": "r²SCAN", "starting_structure": "a calculated one from the Alexandria database"}, "values": {"electron_mass_mₑ": 0.45, "electron_masses_by_direction_mₑ": {"in the ab plane": 0.44, "along c": 0.46}, "electron_density_of_states_mass_mₑ": 0.44, "effective_density_of_conduction_states_at_300_K_per_cm3": 7.4e+18, "conduction_bottom_at": "Γ", "distance_to_the_next_conduction_band_eV": "over 5", "hole_mass_mₑ": 5.4, "hole_masses_by_direction_mₑ": {"in the ab plane": 5.3, "along c": 5.7}, "hole_density_of_states_mass_mₑ": 17, "effective_density_of_valence_states_at_300_K_per_cm3": 1.7e+21, "valence_top_at": "near k = (0.28, 0.16, 0.96)", "distance_to_the_next_valence_band_eV": 0.33}, "ground_state": {"method": "r²SCAN", "program": "dft", "energy_above_hull_meV_per_atom": 9, "magnetic_order": "none"}, "notes_on_the_results": {"notes": ["Electrons, whose edge lies at Γ: 0.44 mₑ in the ab plane and 0.46 along c, with a harmonic mean of 0.45. Their density-of-states mass, with all bands and valleys, is 0.44 mₑ. At the edge's own wavevector, the next band lies 5.32 eV higher. Among the states within 0.1 eV of the edge, that vertical distance falls to about 5.19 eV.", "The remaining notes are on the crystal's structure and ground state.", "The crystal lies 9 meV per atom above another structure of this formula, a measured one (COD 2228075) in space group P2_1/c."]}, "run_times": {"this_property": ["r²SCAN single point with band energies, 7 runs (7 atoms, 5×5×5 k-mesh): from 4 s (bands at 1 k-point) to 12 s (bands at 320 k-points) on 4 vCPUs (AMD EPYC), summing to 56 s.", "BoltzTraP2, band interpolation and Boltzmann transport (7 atoms, 3 bands, 512 irreducible k-points): 31 s on 4 vCPUs (AMD EPYC).", "Together these used 5.8 vCPU-minutes."]}}